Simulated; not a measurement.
{"formula": "HfZrTi2P2", "space_group": "I4mm", "property": "Bader charges", "method": {"name": "r²SCAN, with Bader's analysis of the density", "program": "our DFT code", "known_error": "In our tests on over 100 crystals, our DFT code's and VASP's mean charges of an element differed by 0.01 e in the median, and by about 0.3 e at most, in perchlorates, where our DFT code's match a calculation with all the electrons."}, "notes": ["A Bader charge is not an oxidation state: in a salt it's usually smaller, and in an alloy it also counts how the atoms share the space.", "Our own script averages the atoms' charges, and gives any maximum of the density on a bond between two like atoms of a non-metal or metalloid to those atoms.", "Electrons between the atoms, as in an electride, count as an atom's unless the density has a maximum there.", "The values leave out spin–orbit coupling."], "values": {"mean_charges_e": {"Hf": 1.27, "Zr": 1.33, "Ti": 0.77, "P": -2.07}, "mean_basin_volumes_Å3": {"Hf": 15.7, "Zr": 15.0, "Ti": 11.8, "P": 21.6}}, "structure": {"cell": {"a": 3.678, "c": 14.412}, "sites": [["Hf", "2a", 0, 0, 0], ["Zr", "2a", 0, 0, 0.3582], ["Ti", "4b", 0, 0.5, 0.1783], ["P", "2a", 0, 0, 0.5494], ["P", "2a", 0, 0, 0.8077]], "relaxed_in": "r²SCAN", "starting_structure": "a calculated one, made by putting other elements into a structure from the Materials Project or the Crystallography Open Database and relaxing it with the learned potential PET-OMat"}, "ground_state": {"method": "r²SCAN", "program": "our DFT code", "energy_above_hull_meV_per_atom": 9, "magnetic_order": "none"}, "run_times": {"this_property": ["Our DFT code, r²SCAN single point with Bader charges (6 atoms, 1,125 k-points): 27 s on 4 vCPUs (AMD EPYC)."]}}